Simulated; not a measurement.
{"formula": "VOF3", "space_group": "P2_1/c", "property": "point defect", "of": {"defect": "interstitial F"}, "method": {"name": "HSE06 supercell at one k-point, with the atoms held where r²SCAN+rVV10 left them after a search in PBEsol, and corrected for its size", "program": "VASP 6.6.1, with our DFT code for the band gap and the permittivities, and pydefect 0.10.1 for the correction", "known_error": "This sort of defect wasn't checked systematically, but donors' levels deeper than 0.1 eV were 0.3 eV from measured ones on average, and anion vacancies' 0.5 eV."}, "notes": ["Charges from +3 to −1 were calculated, in a supercell of 80 atoms whose images lie 10.7 Å apart. There, at one mean-value k-point, away from Γ, VASP relaxed 16 defect structures with PBEsol, and then, with r²SCAN+rVV10, the best at each charge that the defect held. A relaxation stops, often at its first step in the second functional, once it is predicted to gain under 4 meV more in the first or 8 meV in the second, and that gain is counted. One that runs out of steps may have up to 50 meV left. The size correction (after Kumagai and Oba) uses a static permittivity of 3.7 to 6.4 by axis.", "Each charge's spin was chosen at a k-point that splits degenerate levels, and in PBEsol unless another came close there, so a higher one may be the true one. Only its likeliest places were calculated, so a lower one may have been missed. Only the nearest neighbours are listed, so longer bonds may be left out.", "In such a compound of V, HSE06's gap may be too wide as well as too narrow, and the levels' depths err with it.", "The remaining notes are on the crystal's structure and ground state.", "In our tests on thirteen oxides of pentavalent V, the gap in r²SCAN was from 13% narrower than the measured one to 30% wider, and more often wider."], "caution": "Some of these results are doubtful; see the notes after them.", "values": {"host_band_gap_eV": 5.4, "stable_charges": [1, 0, -1], "transition_levels": [{"charges": "+1/0", "above_valence_band_eV": 2.52, "below_conduction_band_eV": 2.87}, {"charges": "0/-1", "above_valence_band_eV": 3.0, "below_conduction_band_eV": 2.4}]}, "structure": {"cell": {"a": 5.483, "b": 4.991, "c": 9.255, "beta": 91.19}, "sites": [["V", "4e", 0.1746, 0.0836, 0.3758], ["O", "4e", 0.3029, 0.1664, 0.9406], ["F", "4e", 0.0478, 0.2066, 0.2102], ["F", "4e", 0.1537, 0.6365, 0.0458], ["F", "4e", 0.4105, 0.6105, 0.8146]], "relaxed_in": "r²SCAN+rVV10", "starting_structure": "a measured one from the Crystallography Open Database"}, "ground_state": {"method": "r²SCAN+rVV10", "program": "our DFT code", "energy_above_hull_meV_per_atom": 0, "magnetic_order": "none"}, "notes_on_the_results": {"notes": ["VASP then ran HSE06 on three of the defect's structures and on the perfect cell, with the atoms held. Those are the states that were stable in r²SCAN or might become so, and the hybrid hasn't tested any other charge. The valence-band top is the perfect cell's highest level, moved by r²SCAN's step from its k-point to the true top, and the gap of 5.4 eV is HSE06's by our DFT code.", "As the Fermi level rises through the gap, the defect's charge goes from +1 to 0, then −1. (+1/0) lies 2.52 eV above the valence-band top and 2.87 eV below the conduction-band bottom. (0/−1) lies 3.00 eV above the valence-band top and 2.40 eV below the conduction-band bottom.", "Counting from the valence-band top, the study from r²SCAN+rVV10's energies, in the same gap, has (+1/0) at 2.39 eV; (0/−1) at 3.11 eV.", "At a charge of −1, it has 1 V at 1.74 Å, and 2 F atoms have moved 0.7 to 0.8 Å away from it. At a charge of 0, with one unpaired electron and 61% of the atoms' spin on one O, it has 1 V at 1.82 Å and 1 O at 1.95 Å, and one O atom has moved 0.8 Å away from it. At a charge of +1, it has 1 O at 1.38 Å.", "At a charge of +1, HSE06 leaves a force of 1.6 eV/Å, net of any in the perfect cell, on an atom, so that state might gain up to some tenths of an eV by relaxing."]}, "run_times": {"this_property": ["Our DFT code, r²SCAN single point (20 atoms, 36 k-points): 10 s on 4 vCPUs (AMD EPYC).", "Our DFT code, r²SCAN single point (20 atoms, 150 k-points): 8 s on 16 vCPUs (AMD EPYC).", "Our DFT code, r²SCAN single point with band energies, 2 runs (20 atoms, 36 k-points): 7 s (bands at 46 k-points) and 9 s (bands at 93 k-points) on 16 vCPUs (AMD EPYC).", "Our DFT code, r²SCAN single point with band energies (20 atoms, 72 k-points, bands at 4 k-points): 16 s on 4 vCPUs (AMD EPYC).", "Our DFT code, HSE06 single point with band energies (20 atoms, 24 k-points, bands at 5 k-points): 71 s on 16 vCPUs (AMD EPYC).", "Our DFT code, r²SCAN DFPT Γ-point phonons, permittivity and Born charges with their ground state (20 atoms, 36 k-points, further k-points of its own for the field's response): 46 s on 16 vCPUs (AMD EPYC).", "pydefect, finite-size charge corrections, 20 runs: 2 to 4 s each on 4 vCPUs (AMD EPYC), summing to 55 s.", "Its runs, timed or not, include those on the perfect crystal, and the semilocal search for the defect's structures."]}}